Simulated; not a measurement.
{"formula": "Ba3Ga2Si3", "space_group": "Cmcm", "property": "band gap", "method": {"name": "HSE06, without phonons or spin–orbit coupling", "program": "dft", "known_error": "In our tests HSE06 closed several narrow gaps, of up to 0.3 eV, and an optical one of 0.75 eV. A zero can also be false where the real crystal has a lower symmetry."}, "values": {"band_gap_eV": 0.0}, "structure": {"cell": {"a": 4.592, "b": 12.795, "c": 15.102}, "sites": [["Ba", "4c", 0, 0.1446, 0.25], ["Ba", "8f", 0, 0.4288, 0.1027], ["Ga", "8f", 0, 0.2668, 0.5994], ["Si", "4c", 0, 0.8361, 0.25], ["Si", "8f", 0, 0.164, 0.043]], "relaxed_in": "r²SCAN", "starting_structure": "a calculated one from the Alexandria database"}, "ground_state": {"method": "r²SCAN", "program": "dft", "energy_above_hull_meV_per_atom": 102, "band_gap_eV": 0.0, "magnetic_order": "none"}, "notes_on_the_results": {"notes": ["The valence and conduction bands overlap, by at least 0.47 eV."]}, "run_times": {"this_property": ["HSE06 single point with band energies (16 atoms, 54 k-points, bands at 10 k-points): 28 s on 32 vCPUs (Intel Xeon)."]}}